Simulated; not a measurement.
{"step": "Ru(CH2CHCHCH2)(PhEt)* → Ru(PhEt)* + CH2CHCHCH2*", "covered_by": "NH*, 12 in the cell, or 7.5 a nm²", "abbreviations": {"PhEt": "ethylbenzene, C8H10"}, "face": "Ru(0001)", "about": "Part of a network of reactions for the thermal atomic layer deposition of Ru on itself. The slab was cut from the crystal at rev-vdW-DF2's lattice (a = 2.711, c = 4.276 Å), and is 6.4 Å thick, with its lowest 50% of atoms held. In rev-vdW-DF2's tests of this slab with Cl, CO and an adatom, a finer k-mesh than the energies' moved an energy of adsorption by up to 0.01 eV (0.5%), a wider cell (where the site was the same) by 0.01 eV (0.6%), and more held layers by 0.07 eV (3.3%), where the percentages are of those energies' mean size.", "method": "Plane-wave PAW DFT in our DFT code. rev-vdW-DF2 made the structures and vibrations, from starts that learned potentials proposed, and r²SCAN+rVV10, optB88-vdW and RPBE are single points on those structures. optB88-vdW is close kin to rev-vdW-DF2, so their agreement shows little. RPBE has no dispersion, so it binds large fragments too weakly, to the slab and to each other. A star marks what is adsorbed. Energies are electronic, with no zero-point energy unless they say so. PET-MAD ran with D3 dispersion. The slab is Ru100, with its lowest 50 atoms held, in a cell of 1.59 nm² by 25 Å, with a dipole correction. Its k-mesh is 2×2 shifted for structures and 3×3 shifted for energies, which are extrapolated from a Gaussian smearing of 0.2 eV. Each energy had a search for lower electronic states. rev-vdW-DF2's also tested for a magnet, and the other methods have spin only where it found one. In a bond or a structure the slab's atoms are marked (s) and the layer's (l), and z is from the slab's highest atom under the layer alone. Atoms count as bonded within 1.22 times the sum of their covalent radii plus 0.1 Å, and hollows of different stacking aren't told apart. Wavenumbers are with the slab held still, so by the reduced mass the stretch of a bond to one of its atoms is too low, by up to about half where that atom is much the lighter. The layer is held still too, so the stretch of a heavy atom's bond to one of its light atoms can be several times too low. The layer's copies are spectators, and whatever the equation names is added to them. Every structure has that same count, which stay whole on the slab but are arranged anew, and its energy is taken against the layer alone, as its own search arranged it, which needn't be the lowest way. What is added can squeeze the spectators into the rest of a small cell, which can cost more than on a wide face at this coverage. Only a metal atom that is added, bare or in a complex, may bond to spectators, and not if one of its ligands is their like. Any other bond to one counts as another species, and so as another step. Whether such a layer would form, or last at a process's temperature, isn't tested here. Each reactant and product is at its lowest found, in a cell of its own with the whole layer. But Ru(CH2CHCHCH2)(PhEt)* was sought by landing the free molecule, so a lower form may lie behind a barrier. A path may pass through such a form, and the values still count from the given one.", "the_layer_alone_in_rev-vdW-DF2": {"copies_by_their_bonds": {"N to 3 Ru": 12}}, "search": "The learned potential PET-MAD began 32 scans, tried tops in 176 further arrangements of the spectators, and refined the lowest. Another search began from a low pose of Ru(CH2CHCHCH2)(PhEt)* that DFT had relaxed. DFT tried only the lowest few paths, and a lower one may exist. Moves between sites, of the spectators too, are taken to be faster than the step.", "known_errors": ["Against 15 barriers of small molecules on Ru, Rh, Ir and NiAl, derived from measurements (three are those of functionals that match molecular beams, one of them RPBE), the mean absolute error was 0.41 eV (46% of the mean size) in rev-vdW-DF2, 0.50 (55%) in r²SCAN+rVV10, 0.35 (39%) in optB88-vdW and 0.16 (18%) in RPBE. On average rev-vdW-DF2 put the 7 from the gas 0.56 eV (77%) too low, the 5 splittings on the surface 0.29 eV (31%) too low and the 3 recombinations 0.28 eV (22%) too high. In rev-vdW-DF2, 29 differences between them of over 0.2 eV (0.87 on average) were 58% off, and 86% had the right sign. So rev-vdW-DF2 missed our pass mark (0.2 eV and 25%, with differences under 50% off and 85% right in sign). RPBE met it. Trends between faces are barely tested. No measured case had a halogen, a precursor or a large ligand, or was on Mo or a silicide.", "In all 26 whole reactions that were checked against tabulated enthalpies (of metal halides, carbonyls and RuO₄), all four methods put the way from the gaseous precursor to the film too far uphill, by a mean 1.6 to 1.9 eV a molecule (47% to 57% of the mean size). Their spread doesn't show this error, and how it's shared among the steps is unknown.", "That check is of clean faces. Among spectators only two values were checked, water's binding among O on Ru and CO's barrier to burning among O on Rh (with 0.44 of a layer, against the measured 0.5), and the mean absolute error was 0.18 eV (20% of the mean size) in rev-vdW-DF2, 0.33 (37%) in r²SCAN+rVV10, 0.18 (21%) in optB88-vdW and 0.27 (30%) in RPBE. These are too few for a pass.", "A lower arrangement may exist. A fragment that is no step's reactant has seldom had such a start.", "Of 161 random states and tops on covered faces, a search twice as long from another seed found one lower by over 0.1 eV for 29 (18%), by 1.12 eV at most, and only a higher one for 25. It found one for 1 of the 2 that had none.", "In 14 random cases with no spin in the narrower cells, VASP's r²SCAN+rVV10 gave the saddles' heights over their two ends within 0.008 eV of this program's on average (1.0% of their mean size), and 0.04 eV at worst."], "outcome": "On the lowest proposed path DFT couldn't converge this step's saddle, so the barrier is only an estimate, which may be too high or too low. The top is no stationary point: DFT relaxed it with its reacting coordinates held where PET-MAD's path was highest, and with springs on any other bond within the adsorbate that was about to part. Its distances from the slab were held too, as a first relaxation slid away from that point or was otherwise unsound. ", "top_above_the_reactants_eV": {"clean": {"rev-vdW-DF2": 0.65, "r²SCAN+rVV10": 0.56, "optB88-vdW": 0.75, "RPBE": 1.2}}, "top_above_the_free_molecule_eV": {"clean": {"rev-vdW-DF2": -2.87, "r²SCAN+rVV10": -3.45, "optB88-vdW": -2.66, "RPBE": 0.46}}, "entrance": "PET-MAD pressed the molecule through the layer onto the slab and lifted it off in several ways, and DFT relaxed only the highest point of the lowest one or two, with the height of its centre held and springs that keep its bonds from stretching far, which can raise it. A point whose layer then moved by over 0.8 Å is passed over, so the easiest way in may be lower. It lay 3.3 Å from the slab, and at -0.40 eV against the free molecule in rev-vdW-DF2. So no clear barrier over the gas was seen, but the potential may hide one further in.", "in_rev-vdW-DF2": {"apart": {"Ru(CH2CHCHCH2)(PhEt)*": "Ru to 3 Ru; H to 1 Ru; C to 1 Ru (×5)"}, "at_the_top": {"bonds_to_the_slab_Å": {"Ru1–Ru(s)": [2.41, 2.53, 2.94, 2.99], "C19–Ru(s)": [2.41], "C20–Ru(s)": [2.26], "C22–Ru(s)": [2.24], "C24–Ru(s)": [2.26], "C28–Ru(s)": [2.27]}, "own_bonds_Å": {"C2–C5": 1.35, "C5–C7": 1.46, "C7–C9": 1.35, "C12–C16": 1.54, "C16–C19": 1.51, "C19–C20": 1.45, "C20–C22": 1.46, "C22–C24": 1.43, "Ru1–C26": 2.07, "C24–C26": 1.47, "Ru1–H27": 1.98, "C26–H27": 1.18, "C19–C28": 1.43, "C26–C28": 1.47}, "bader_charge_e": -0.56, "bader_charges_e": {"Ru1": 0.12, "C2": -0.07, "C5": -0.03, "C7": -0.04, "C9": -0.04, "C12": 0.03, "C16": 0.03, "C19": -0.08, "C20": -0.11, "C22": -0.11, "C24": -0.1, "C26": -0.11, "C28": -0.11}, "work_function_eV": {"the_layer_alone": 3.21, "with_it": 3.08}, "wavenumbers_cm-1": "80i 6i 18 33 52 76 81 86 94 110 131 136 163 183 196 215 236 278 289 313 363 382 441 475 489 503 551 576 604 698 718 737 770 790 820 857 861 862 864 874 907 922 944 949 975 989 995 1021 1033 1043 1075 1112 1147 1224 1247 1260 1269 1301 1301 1337 1344 1350 1382 1387 1397 1413 1414 1438 1446 1565 1613 2178 2719 2928 2985 2994 3006 3013 3024 3037 3042 3047 3047 3063 3080 3124 3126", "to_the_nearest_spectators_Å": ["H29–H(l) 2.04", "H10–H(l) 2.18", "H25–N(l) 2.47"]}}, "notes": ["In RPBE the reactant lies above the free molecule at this structure, so barriers and rates from that state mean little there."], "doubts": ["Some of these results are doubtful; see the notes after them."], "notes_on_the_results": {"doubts": ["Ru(CH2CHCHCH2)(PhEt)* has a ring that lies on the surface, and holds its Ru by only one carbon, so it's well on the way to splitting.", "Ru(CH2CHCHCH2)(PhEt)* on the clean face is 0.16 eV higher in rev-vdW-DF2 in the lowest pose found with no bond past the usual limit."]}, "run_times": ["a search for a fragment's layers with the learned potential PET-MAD (162 atoms): 2,599 s on 16 vCPUs (AMD EPYC).", "anneals by molecular dynamics, and relaxations with a learned potential, and not DFT (124 atoms): 93 s on one shared H100.", "relaxations with a learned potential, and not DFT (124 atoms): 1 s on one shared H100.", "rev-vdW-DF2 relaxation of a slab in our DFT code, 4 runs (124 atoms): 105 to 121 s each on 16 vCPUs (AMD EPYC).", "rev-vdW-DF2 single point on a slab in our DFT code, with a search for lower electronic states, 4 runs (124 to 153 atoms): 83 to 1,520 s each on 16 vCPUs (AMD EPYC, Intel Xeon).", "a search for a fragment's poses with the learned potential PET-MAD (129 atoms): 1,349 s on 16 vCPUs (AMD EPYC).", "a search for a step's saddles with the learned potential PET-MAD, 3 runs (129 to 153 atoms): 3,543 to 9,279 s each on 16 vCPUs (AMD EPYC, Intel Xeon).", "a search for a fragment's poses among spectators with the learned potential PET-MAD (153 atoms): 1,849 s on 16 vCPUs (AMD EPYC).", "rev-vdW-DF2 search for a saddle and its ends in our DFT code, with the learned potential PET-MAD choosing the steps, 2 runs (153 atoms): 11,126 to 13,983 s each on 16 vCPUs (AMD EPYC, Intel Xeon).", "r²SCAN+rVV10 single point on a slab in our DFT code, with a search for lower electronic states, 2 runs (124 to 153 atoms): 439 to 684 s each on 16 vCPUs (AMD EPYC, Intel Xeon).", "optB88-vdW single point on a slab in our DFT code, with a search for lower electronic states, 2 runs (124 to 153 atoms): 145 to 150 s each on 16 vCPUs (AMD EPYC, Intel Xeon).", "RPBE single point on a slab in our DFT code, with a search for lower electronic states, 2 runs (124 to 153 atoms): 127 to 135 s each on 16 vCPUs (AMD EPYC, Intel Xeon).", "rev-vdW-DF2 relaxation of a held top in our DFT code, with the learned potential PET-MAD choosing the steps, 2 runs (153 atoms): 199 to 209 s each on 16 vCPUs (AMD EPYC, Intel Xeon).", "rev-vdW-DF2 force constants of an adsorbate by finite differences in our DFT code, 5 runs (153 atoms): 1,248 to 2,375 s each on 16 vCPUs (AMD EPYC, Intel Xeon)."]}